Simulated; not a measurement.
{"formula": "LaMoO4Cl", "space_group": "P2_1/c", "property": "orbital make-up of the electronic states", "method": {"name": "r²SCAN, with Löwdin's projections of the states", "program": "our DFT code", "known_error": "In our tests on 61 crystals, our DFT code and VASP agreed within 0.05 eV on a centre and 1 point on a share nine times in ten, but another choice of orbitals often changes a share by 10 to 60% of itself, and typically moves a centre by 0.1 eV, or by 0.3 for an early metal's d and 0.7 for a metal's p."}, "notes": ["Our DFT code projects the states on free atoms' orbitals, made orthogonal by Löwdin's method, and our own script averages over energy, so counts and shares are approximate.", "A shell's centre is the mean energy of the middle 80% of its filled states, over all its element's atoms, and its marks are the means around their 10% and 90% points. Its count includes its share of the bonds, so a formally empty shell has one too.", "What a shell has below the lowest energy that is counted, as in the 2s bands of N, O and F, is left out, so its count can be short.", "Energies are from the valence-band top, and states are counted down to −12 eV. A shell may have gaps between its marks, so its centre is a mean and needn't be a level. Weight in a distant band can pull a mark far out, and the centre too.", "The shares of the highest filled and the lowest empty state are means over any states that are degenerate with them. Those within 0.3 eV can differ, since a flatter band nearby can outweigh that state.", "The rest of the states lies in shells that aren't named, such as most elements' outer s, or in no orbital, as between the atoms. Most metals' empty p shells aren't projected on, so their neighbours' counts and shares take in part of that weight.", "The d shell of La is wide enough to take in part of the neighbours' states, so its weight in the filled states can be too high.", "The f shell of La is empty in the free atom, so its count is mixed in from other states, and its weight in the filled states depends much on the projection.", "r²SCAN puts the empty f levels of La too low, so their share of the lowest empty states can be too high.", "The remaining notes are on the crystal's structure and ground state.", "In a wide-gap oxide of Ti, V, Nb, Ta, Mo or W, the gap in r²SCAN is typically 0 to 15% below the measured edge of absorption, by our tests."], "caution": "The crystal's structure or ground state is in some doubt; see the notes after the results.", "values": {"filled_shells": {"La 5d": {"electrons_per_atom": 1.1, "centre_eV": -2.71, "lower_mark_eV": -4.6, "upper_mark_eV": -1.0}, "La 4f": {"electrons_per_atom": 0.2, "centre_eV": -1.82, "lower_mark_eV": -4.0, "upper_mark_eV": -0.7}, "Mo 4d": {"electrons_per_atom": 3.3, "centre_eV": -4.2, "lower_mark_eV": -5.0, "upper_mark_eV": -2.8}, "O 2p": {"electrons_per_atom": 4.7, "centre_eV": -2.42, "lower_mark_eV": -4.6, "upper_mark_eV": -0.8}, "Cl 3p": {"electrons_per_atom": 5.4, "centre_eV": -1.17, "lower_mark_eV": -2.3, "upper_mark_eV": -0.4}}, "shares_within_0.3_eV_of_the_valence_band_top_percent": {"Cl 3p": 90, "O 2p": 6, "La 5d": 1, "La 4f": 1, "the rest": 1}, "shares_within_0.3_eV_of_the_conduction_band_bottom_percent": {"Mo 4d": 58, "O 2p": 30, "La 5d": 5, "La 4f": 4, "the rest": 3}, "shares_of_the_highest_filled_state_percent": {"Cl 3p": 95, "O 2p": 3, "La 5d": 1, "the rest": 1}, "shares_of_the_lowest_empty_state_percent": {"Mo 4d": 60, "O 2p": 28, "La 5d": 6, "La 4f": 3, "the rest": 2}}, "structure": {"cell": {"a": 19.237, "b": 5.837, "c": 8.022, "beta": 90.04}, "sites": [["La", "4e", 0.1045, 0.199, 0.1273], ["La", "4e", 0.3956, 0.7002, 0.3781], ["Mo", "4e", 0.1789, 0.7477, 0.4127], ["Mo", "4e", 0.3212, 0.2435, 0.6618], ["O", "4e", 0.1332, 0.0175, 0.4012], ["O", "4e", 0.1357, 0.0101, 0.8462], ["O", "4e", 0.1728, 0.6857, 0.6282], ["O", "4e", 0.2321, 0.2402, 0.6205], ["O", "4e", 0.2681, 0.7337, 0.8741], ["O", "4e", 0.327, 0.1841, 0.8777], ["O", "4e", 0.3641, 0.5182, 0.651], ["O", "4e", 0.3673, 0.5095, 0.0969], ["Cl", "4e", 0.0117, 0.7393, 0.6244], ["Cl", "4e", 0.4882, 0.2401, 0.8727]], "relaxed_in": "r²SCAN", "starting_structure": "a calculated one from the Materials Project"}, "ground_state": {"method": "r²SCAN", "program": "our DFT code", "energy_above_hull_meV_per_atom": 0, "magnetic_order": "none"}, "notes_on_the_results": {"notes": ["The remaining notes are on the crystal's structure and ground state.", "Learned potentials relaxed some other structures of this formula and put them higher, and DFT didn't calculate them, so one may still be lower."]}, "run_times": {"this_property": ["Our DFT code, r²SCAN single point with density of states (56 atoms, 45 k-points, 210-point k-mesh for the density of states): 4.3 min on 16 vCPUs (AMD EPYC)."]}}